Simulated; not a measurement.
{"film": "amorphous In–Ga oxide (In:Ga = 1:5)", "defect": "one added O", "series": "Added O atoms in amorphous In–Ga oxide (In:Ga = 1:5), from site to site", "method": "Plane-wave PAW DFT in our DFT code, at the one k-point (¼, ¼, ¼) and at the film's own fixed lattice. r²SCAN found the structures, with the middle of a smooth cutoff at 330 eV in the searches and then at 540 eV. HSE06, DD-PBE0 and HISS are single points at those structures, at 510 eV. DD-PBE0 has 1/ε∞ = 0.298 of exact exchange, by the film's calculated ε∞, and HISS is a double range-separated hybrid. An even number of electrons was relaxed without spin, and then tested for a lower magnetic state in r²SCAN, but in the hybrids only at a peroxide's saddles with a narrow gap. \"HSE06, relaxed\" is no single point, but has each structure converged again in HSE06. At each charge DFT relaxed starting structures about the site. Where a first round of those gave a form of the wanted sort, with an even number of electrons, a learned potential proposed more. The lowest form of that sort was taken, which needn't be the lowest in the cell. Where hops were searched, it then settled, step by step, into any lower minimum that it reaches with its charge kept, either over less than 0.2 eV or, if that minimum is no hop away, by a way no higher than its lowest hop. The film wasn't annealed about it. At −2 the added O is an oxide ion like the rest, and is taken to be the one that is left over when all O are matched to the perfect film's sites by the least movement. At 0 two O are bonded, as a peroxide. The first starts lay within about 3.5 Å of the chosen O, and were followed wherever they relaxed to. The charge −1, which has one hole within 4.2 Å of the added O, was searched from their forms. A single hole counts as trapped if two atoms have at least 0.45 of its spin in r²SCAN, by Hirshfeld's moments. r²SCAN tends to spread a hole, and to distort the film too little about it. It may find none where a hybrid would, and the hybrids' single points may bind one too weakly. That, or a missed form, would make the correlation energy U too low. So a hole was also relaxed in HSE06 directly, with the metals pushed back from one O near the defect, and the spin set there. It began from r²SCAN's lowest minimum, or from the form with no hole, and r²SCAN's starts may include its result. In \"HSE06, relaxed\", levels and comparisons between sites take the lower of the two forms, unless that hole went over 4.2 Å away. Where it's over 0.1 eV the lower, those comparisons leave out the other methods' values that involve this charge, as a film's means always do. They leave out those values in every method where HSE06's hole didn't stay at the defect, and r²SCAN's lies over 0.2 eV above one that spread or went elsewhere. A formation energy has the Fermi level at the same method's conduction edge, counts O from ½O₂ at rest, and has Kumagai and Oba's correction for a charge's images. A level (q/q′) is the Fermi level at which those charges' lowest forms tie. Unless they say otherwise, levels are counted from the same method's conduction edge in the perfect cell, with its atoms at rest, so a positive one is in the band. The valence edge is that cell's highest filled level, and a level under it means that the holes would rather be in the band. Two charges' forms may lie at different places, and what is calculated from both then includes the energy of that move. The edges are from a 2×2×2 mesh through Γ. Electrons that spread over more than a quarter of the atoms are the band's, and give no value. Atoms' charges and spins, lengths and harmonic wavenumbers are r²SCAN's, the last with all but the defect's own atoms held. A free energy adds the ideal gases, those atoms' modes and an O₂'s spin states, less the chosen O's three modes for each O of the film that those atoms include or replace, and no other change in the film's vibrations or edges. To see whether the glass itself had relaxed, each of r²SCAN's forms was undone and relaxed, which can miss a gain. A form one hop away wasn't, and may include one. It's the end of a hop that was recorded, and others may end lower. In, Ga and Zn count as bonded to O, F or N within 2.65, 2.35 and 2.5 Å, and to Cl within 0.35 more. Two anions are bonded within 2.1 Å, or 2.3 with Cl. A metal's count of O leaves out an added O₂. Its bond to O is broken or made if it passes that length by 0.15 Å on both sides. Coordinates are in Å from the middle of the defect's anions, or from the O that has most of a lone hole, as are a form's distances to the chosen site and to other forms. The film's change leaves out any atom that is added or taken out, with its bonds.", "film's_making": "The film is modelled by 8 cubic, periodic and stoichiometric cells of 180 atoms, with no surface and no hydrogen of their own. A learned potential cooled each from a melt, at 10 K/ps from 1,900 to 700 K, at no pressure. r²SCAN relaxed the cells to zero pressure, though a cube keeps a shear stress of about 1 GPa, and aged them: it put a vacancy (neutral, and +2) or a proton at each O, or a hydride beside each metal atom, relaxed, undid that and relaxed again, and kept any form that was over 0.04 eV lower with no O–O or metal–metal bond. A wider search can still find lower ones. A sputtered or ALD film isn't made so, and its structure may differ.", "known_errors": "At 30 sites of ten such defects in three compositions, r²SCAN's search was repeated with up to twice the starts and other random shakes. Of their 55 forms, 51 kept their energy within 0.05 eV. The other four differed by 0.3 to 0.5 eV (20 to 35% of r²SCAN's mean gap), two each way, so a search can miss a lower form. In cells four times as large, relaxed again in r²SCAN at the lower cutoff and with no new search, 55 formation energies moved by 0.13 eV, and 39 levels by 0.12 (root mean squares; both about 9% of that gap). Those of charged added O, of two holes and of two trapped electrons moved by up to 0.5. At the same structures, 16 r²SCAN levels differed in VASP by 0.04 eV, and 47 formation energies by 0.08 (root mean squares; 3 and 6% of that gap). From each method's conduction edge, 27 two-electron levels of added O, and of N, F or Cl in an O's place, lay on average 0.60 eV higher in r²SCAN than in the RPA with G₀W₀'s edge, and 0.42 higher in HSE06 (20 and 14% of G₀W₀'s gap). DD-PBE0's and HISS's differed from the RPA's by 2 and 4% of it (root mean squares).", "lab_check": "No energy or level of this defect in an amorphous film was compared with a measurement, so those and their trends with composition are unchecked. We found no sound measured energy of a peroxide of In, Ga or Zn. In crystals, the enthalpies of making Li₂O₂, SrO₂ and BaO₂ from their metals' oxides and O₂ were compared with measured ones, at 298 K and with r²SCAN's harmonic modes. HSE06's were too high by 0.29 eV for each added O (a root mean square; 49% of their size), which misses our bar of 0.2 eV, DD-PBE0's by 49%, HISS's by 41% and r²SCAN's by 27%. HSE06's changes between metals were off by 17% of the measured changes, within our bar of 50%. HSE06's gap of amorphous InGaZnO₄ is 21% under measured ones, and DD-PBE0's and HISS's are 8 to 9% over.", "cell": {"atoms": "In12 Ga60 O108", "side_Å": 12.98, "film's_density_g/cm³": 5.5}, "site": "cell 2, site 98, an O that was chosen at random, apart from its cell's others", "cell's_gap_eV": {"r²SCAN": 2.07, "HSE06": 3.18, "DD-PBE0": 4.38, "HISS": 4.22, "HSE06, relaxed": 3.21}, "calculated_static_permittivity_in_the_correction": 11.8, "charges": [{"charge": "0", "starting_structures": "48", "it_is": "a peroxide ion", "bonds": ["O–O at 1.461 Å"], "its_anions": [{"atom": "O", "its_metals_(and_how_many_O_each_has)": "Ga at 1.93 Å (4 O), Ga at 2.01 Å (5 O)", "Bader_charge_e": -0.69}, {"atom": "O", "its_metals_(and_how_many_O_each_has)": "Ga at 1.94 Å (5 O), Ga at 2.18 Å (5 O)", "Bader_charge_e": -0.73}], "from_the_chosen_site_Å": 3.16, "film's_change": {"furthest_move": "Ga by 0.74 Å", "move_over_0.5_Å": "1 Ga", "bonds_broken": "1 Ga–O", "bonds_made": "1 Ga–O"}, "atoms_within_3.5_Å_xyz": "O -0.15 -0.64 -0.33; O 0.15 0.64 0.33; Ga -1.70 -1.05 0.73; Ga 1.58 -1.65 -0.11; Ga 0.23 2.47 -0.29; O 1.65 -1.04 1.70; Ga 1.50 0.78 2.03; O 2.71 -0.16 -0.78; O -1.63 -0.11 2.32; O -2.87 0.26 0.18; O 1.36 2.41 1.23; Ga -2.32 1.57 1.45; O -1.41 2.89 0.43; O 0.20 2.55 -2.16; O 0.63 -3.29 -0.23; O -1.97 -2.83 0.44", "its_own_atoms'_wavenumbers_cm⁻¹": [930, 530, 506, 366, 280, 254], "formation_energy_eV": {"r²SCAN": 0.91, "HSE06": 1.04, "DD-PBE0": 1.0, "HISS": 0.93, "HSE06, relaxed": 1.03}, "to_add_for_a_free_energy_eV": {"against": "0.2 bar of O₂"}}, {"charge": "−1", "starting_structures": "8", "its_anions": [{"atom": "O", "its_metals_(and_how_many_O_each_has)": "Ga at 1.91 Å (5 O), Ga at 1.99 Å (5 O), Ga at 2.05 Å (5 O), Ga at 2.16 Å (5 O)", "Bader_charge_e": -1.19, "spin": 0.25}], "atoms_with_at_least_0.1_of_the_hole's_spin": [{"atom": "O", "its_metals_(and_how_many_O_each_has)": "Ga at 1.96 Å (5 O), Ga at 1.97 Å (5 O), Ga at 2.16 Å (6 O)", "Bader_charge_e": -0.94, "spin": 0.6, "is_the_defect's_own_atom": false}, {"atom": "O", "its_metals_(and_how_many_O_each_has)": "Ga at 1.91 Å (5 O), Ga at 1.99 Å (5 O), Ga at 2.05 Å (5 O), Ga at 2.16 Å (5 O)", "Bader_charge_e": -1.19, "spin": 0.25, "from_the_first_Å": 2.19, "is_the_defect's_own_atom": true}], "from_the_chosen_site_Å": 2.72, "film's_change": {"furthest_move": "Ga by 1.28 Å", "move_over_0.5_Å": "2 Ga and 3 O", "bonds_broken": "3 Ga–O", "bonds_made": "2 Ga–O"}, "atoms_within_3.5_Å_xyz": "O 0.00 0.00 0.00; Ga -1.86 0.40 0.21; Ga 0.83 -1.30 1.26; Ga 1.30 1.46 0.60; Ga -0.07 -1.09 -1.86; O 1.35 -1.62 -0.60; O 1.09 0.35 2.19; O -1.94 -0.83 -1.57; O 0.52 2.48 -0.71; O 1.25 0.04 -2.59; O -2.04 1.75 -1.04; O -0.54 -2.44 1.46; O -1.95 1.33 1.85; O 2.90 0.81 -0.15; O -2.94 -0.99 0.83; Ga 2.90 -0.52 -1.64", "formation_energy_eV": {"r²SCAN": 0.02, "HSE06": 0.13, "DD-PBE0": -0.42, "HISS": -0.45, "HSE06, relaxed": 0.09}, "of_which_the_images'_correction_in_r²SCAN_eV": 0.11, "the_hole_as_it_relaxed_in_HSE06_directly,_with_that_method's_lengths_and_spins": {"its_anions": [{"atom": "O", "its_metals_(and_how_many_O_each_has)": "Ga at 1.91 Å (5 O), Ga at 1.98 Å (5 O), Ga at 2.05 Å (5 O), Ga at 2.16 Å (5 O)", "spin": 0.23}], "atoms_with_at_least_0.1_of_the_hole's_spin": [{"atom": "O", "its_metals_(and_how_many_O_each_has)": "Ga at 1.97 Å (5 O), Ga at 1.99 Å (5 O), Ga at 2.19 Å (6 O)", "spin": 0.68, "is_the_defect's_own_atom": false}, {"atom": "O", "its_metals_(and_how_many_O_each_has)": "Ga at 1.91 Å (5 O), Ga at 1.98 Å (5 O), Ga at 2.05 Å (5 O), Ga at 2.16 Å (5 O)", "spin": 0.23, "from_the_first_Å": 2.16, "is_the_defect's_own_atom": true}], "from_the_chosen_site_Å": 2.73, "from_the_other_charges'_forms_Å": {"0": 5.4, "−2": 0.1}, "film's_change": {"furthest_move": "Ga by 1.28 Å", "move_over_0.5_Å": "2 Ga and 2 O", "bonds_broken": "3 Ga–O", "bonds_made": "2 Ga–O"}, "formation_energy_eV": {"HSE06, relaxed": 0.09}}}, {"charge": "−2", "starting_structures": "39", "it_is": "an oxide ion", "its_anions": [{"atom": "O", "its_metals_(and_how_many_O_each_has)": "Ga at 1.84 Å (4 O), Ga at 1.99 Å (5 O), Ga at 2.02 Å (5 O), Ga at 2.08 Å (5 O)", "Bader_charge_e": -1.34}], "from_the_chosen_site_Å": 2.66, "film's_change": {"furthest_move": "Ga by 1.25 Å", "move_over_0.5_Å": "4 Ga, 1 In and 5 O", "bonds_broken": "1 In–O and 3 Ga–O", "bonds_made": "1 In–O and 3 Ga–O"}, "atoms_within_3.5_Å_xyz": "O 0.00 0.00 0.00; Ga -1.76 0.49 0.22; Ga 0.97 -1.33 1.12; Ga 1.32 1.41 0.58; Ga 0.20 -1.19 -1.70; O 1.63 -1.76 -0.62; O 1.08 0.29 2.21; O 0.62 2.46 -0.79; O -1.69 -1.05 -1.91; O -1.95 1.71 -1.13; O -0.41 -2.49 1.33; O 1.33 0.04 -2.58; O -1.94 1.36 1.83; O -2.77 -1.00 0.64; O 2.96 0.79 -0.13; Ga 2.98 -0.59 -1.61", "its_own_atoms'_wavenumbers_cm⁻¹": [666, 466, 435], "highest_filled_Kohn–Sham_level,_where_it's_over_the_valence_edge_and_lies_at_the_defect,_from_the_conduction_edge_eV": {"r²SCAN": -1.74, "HSE06": -2.83, "DD-PBE0": -4.01, "HISS": -3.82, "HSE06, relaxed": -2.85}, "formation_energy_eV": {"r²SCAN": -1.59, "HSE06": -1.79, "DD-PBE0": -2.82, "HISS": -2.76, "HSE06, relaxed": -1.84}, "of_which_the_images'_correction_in_r²SCAN_eV": 0.42, "to_add_for_a_free_energy_eV": {"against": "0.2 bar of O₂"}}], "between_the_charges'_forms_in_r²SCAN_Å": {"0 and −1": 5.4, "0 and −2": 5.3, "−1 and −2": 0.1}, "levels_from_the_conduction_edge_eV": {"(0/−2)": {"r²SCAN": -1.25, "HSE06": -1.41, "DD-PBE0": -1.91, "HISS": -1.84, "HSE06, relaxed": -1.43}, "(0/−1)": {"r²SCAN": -0.89, "HSE06": -0.91, "DD-PBE0": -1.41, "HISS": -1.37, "HSE06, relaxed": -0.94}, "(−1/−2)": {"r²SCAN": -1.61, "HSE06": -1.92, "DD-PBE0": -2.4, "HISS": -2.31, "HSE06, relaxed": -1.93}}, "those_levels_over_the_valence_edge_eV": {"(0/−2)": {"r²SCAN": 0.81, "HSE06": 1.77, "DD-PBE0": 2.47, "HISS": 2.38, "HSE06, relaxed": 1.78}, "(0/−1)": {"r²SCAN": 1.17, "HSE06": 2.28, "DD-PBE0": 2.97, "HISS": 2.84, "HSE06, relaxed": 2.28}, "(−1/−2)": {"r²SCAN": 0.46, "HSE06": 1.27, "DD-PBE0": 1.98, "HISS": 1.91, "HSE06, relaxed": 1.28}}, "correlation_energy_U,_the_second_electron's_level_less_the_first's_eV": {"r²SCAN": -0.72, "HSE06": -1.01, "DD-PBE0": -0.99, "HISS": -0.94, "HSE06, relaxed": -0.99}, "stablest_of_these_charges_at_the_conduction_edge,_before_any_hop": {"r²SCAN": "−2", "HSE06": "−2", "DD-PBE0": "−2", "HISS": "−2", "HSE06, relaxed": "−2"}, "those_methods_agree_on_it": true, "note_on_the_runs": "A run of rough relaxations has up to four, with the time of all and the steps of the longest.", "run_times": ["rough r²SCAN relaxations of a search, in our DFT code, 37 runs (180 to 181 atoms): 107 to 2,874 s each on 4 vCPUs (AMD EPYC, Intel Xeon).", "relaxations with a learned potential, and not DFT, 2 runs (181 atoms): 5 to 6 s each on one shared H100.", "r²SCAN relaxation and single point, in our DFT code, 4 runs (180 to 181 atoms): 195 to 785 s each on 8 vCPUs (AMD EPYC, Intel Xeon).", "single points in HSE06, DD-PBE0, HISS, with the search for lower states, in our DFT code, 4 runs (180 to 181 atoms): 44 to 92 s each on one H100.", "HSE06 relaxation and single point, in our DFT code, 5 runs (180 to 181 atoms): 23 to 60 s each on one H100.", "r²SCAN force constants by finite differences, in our DFT code, 3 runs (180 to 181 atoms): 409 to 651 s each on 8 vCPUs (AMD EPYC, Intel Xeon).", "the molecule O₂ in each method, in our DFT code (2 atoms): 52 s on one H200.", "single points in r²SCAN, HSE06, DD-PBE0, HISS, with the search for lower states, in our DFT code (180 atoms): 142 s on one H100.", "single points in HSE06, with the search for lower states, in our DFT code (180 atoms): 39 s on one H100."]}